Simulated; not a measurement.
{"formula": "SrS2", "space_group": "I4/mcm", "property": "point defect", "of": {"defect": "Sr vacancy"}, "method": {"name": "r²SCAN supercell at one k-point, searched from several starting structures in PBEsol, corrected for its size, and set against HSE06's band edges", "program": "VASP 6.6.1, with our DFT code for the band edges and the permittivity, and pydefect 0.10.1 for the correction"}, "notes": ["Charges from +2 to −2 were calculated, in a supercell of 48 atoms whose images lie 11.6 Å apart. There, at one mean-value k-point, away from Γ, VASP relaxed eleven defect structures with PBEsol, and then, with r²SCAN, the best at each charge that the defect held. A relaxation stops, often at its first step in the second functional, once it is predicted to gain under 4 meV more in the first or 8 meV in the second, and that gain is counted. One that runs out of steps may have up to 50 meV left. The size correction (after Kumagai and Oba) uses a static permittivity of 9.2 to 9.5 by axis.", "Two or more of the vacancy's holes can bond the anions around it in many ways, and the search began from few of those. In our tests on cations' vacancies a wider one lowered some states by over 1 eV, and changed the stable charges of 25 of 38, mostly by adding a positive one low in the gap. So at the charges that hold that many holes the energy may be too high, and a stable charge or a level may be missing or wrong. Whether a charge more positive than −1 is stable isn't known, since that turns on an energy that this method can't give.", "The remaining notes are on the crystal's structure and ground state.", "The measured crystal that matches it was made under high pressure, and may be only metastable at normal pressure.", "The gap in r²SCAN is typically 20 to 30% too narrow, by our tests."], "caution": "Some of these results are doubtful; see the notes after them.", "structure": {"cell": {"a": 6.128, "c": 7.683}, "sites": [["Sr", "4a", 0, 0, 0.25], ["S", "8h", 0.1218, 0.6218, 0]], "relaxed_in": "r²SCAN", "starting_structure": "a measured one from the Crystallography Open Database"}, "values": {"host_band_gap_eV": 2.35, "stable_charges": [-1, -2], "further_charges_may_be_stable": true, "transition_levels": [{"charges": "-1/-2", "above_valence_band_eV": null, "below_conduction_band_eV": null}], "formation_energy_with_fermi_level_at_valence_band_top_eV": {"-1": null, "-2": 2.02}, "formation_energy_with_fermi_level_in_mid_gap_eV": -0.33, "growth_for_these_energies": {"favours_the_defect": "most", "chemical_potentials_from_elements_at_0_K_eV": {"Sr": -4.93}, "in_equilibrium_with": ["the phases into which the crystal would decompose, in its place", "elemental S", "solid SrS from the Materials Project"]}}, "ground_state": {"method": "r²SCAN", "program": "our DFT code", "energy_above_hull_meV_per_atom": 22, "magnetic_order": "none"}, "notes_on_the_results": {"notes": ["Aligned by the mean electrostatic potential, HSE06's valence-band top lies 0.40 eV below r²SCAN's, and its conduction-band bottom 0.27 eV above r²SCAN's, whose gap is 1.68 eV with the supercell's settings. Unless it is said below, a deep level stays put while those edges move, so its depth changes by that edge's shift.", "The level (−1/−2) isn't settled: at a charge of −1, its hole might trap itself in so polar a crystal, and no distortion that would trap it was calculated. It isn't known whether the defect can turn positive.", "At a charge of −2, its 8 nearest S (at first 3.10 Å away) move about 0.1 Å outwards.", "These energies put the crystal 22 meV per atom above its competing phases of other formulas, which is within the functional's error, so it is taken as level with them, which narrows the chemical potentials' range or fixes them.", "These further numbers aren't settled. With a calculated band mass of 0.53 free-electron masses, a hydrogen-like model would bind the hole at a charge of −1 by roughly 0.33 eV, though it doesn't hold for so tight an orbit.", "These numbers aren't settled, and are only for information. With the Fermi level at the valence-band top, the formation energy came out at 1.69 eV or less at a charge of 0 and 1.77 eV or less at −1. A bound isn't a run's energy, but that of the next charge with a weakly bound carrier added.", "With the Fermi level less than 1.34 eV below the conduction-band bottom its energy is below zero, so it would form until it had pushed the Fermi level back.", "The remaining notes are on the crystal's structure and ground state.", "Only estimates put some other structures of this formula higher, so one may still be lower. They rest partly on a stored DFT result in ABINIT's r²SCAN, shifted by a fit to the scale of our DFT code's r²SCAN, and partly on a structure that a learned potential relaxed, and DFT didn't."], "on_the_method": {"known_error": "This sort of defect wasn't checked systematically, but donors' levels deeper than 0.1 eV were 0.4 eV from measured ones on average, and anion vacancies' 0.6 eV; formation energies were 0.5 eV off for Schottky and Frenkel pairs, nearly all in halides, and a like calculation of neutral oxygen vacancies was 0.8 eV off."}}, "run_times": {"this_property": ["Our DFT code, r²SCAN single point (6 atoms, 75 k-points): 6 s on 4 vCPUs (Intel Xeon Platinum 8259CL).", "Our DFT code, HSE06 single point with band energies (6 atoms, 75 k-points, bands at 4 k-points): 20 s on 16 vCPUs (Intel Xeon).", "Our DFT code, r²SCAN single point with band energies (6 atoms, 5×5×5 k-mesh, bands at 4 k-points): 7 s on 4 vCPUs (Intel Xeon).", "Our DFT code, r²SCAN DFPT Γ-point phonons, permittivity and Born charges with their ground state (6 atoms, 5×5×5 k-mesh, further k-points of its own for the field's response): 10 s on 16 vCPUs (AMD EPYC).", "pydefect, finite-size charge corrections, 9 runs: 2 to 3 s each on 4 vCPUs (AMD EPYC), summing to 26 s.", "Its runs, timed or not, include those on the perfect crystal, and any on an element, but not those behind its hull of competing phases."]}}